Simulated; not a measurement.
{"formula": "Tb7MnI12", "space_group": "R-3", "property": "electric field gradients and quadrupole couplings", "method": {"name": "r²SCAN+rVV10", "program": "our DFT code", "known_error": "In our tests on 74 crystals, none a known magnet or with a U, 83 quadrupole couplings lay typically 10% from the measured ones, but small ones can be far off, and in four salts with nearly degenerate d orbitals Fe's Mössbauer splittings were mostly 1.6 to 3 times too large."}, "notes": ["The gradients are for atoms at rest. Vzz is the tensor's principal value of largest size. A coupling is the size of eQVzz/h, for the isotope's tabulated quadrupole moment Q (Stone, IAEA, INDC(NDS)-0833, 2021). A site's number counts its element's sites in the structure's order.", "Spin–orbit coupling is left out, which can move the gradients at and beside I. In our tests it moved some heavy elements' by next to nothing, and Bi's in Bi₂Se₃ by over half.", "The gradients are those of the magnetic state, whose order, uneven filling of the orbitals or slight distortion can give a site a gradient or an asymmetry that the structure's symmetry forbids. Where it makes a site's atoms differ, the largest is given. An NQR line leaves out the hyperfine field of that order, which would split it.", "Any hyperfine field from the 4f moments of Tb is left out.", "The remaining notes are on the crystal's structure and ground state.", "Tb is calculated as trivalent, with its 4f electrons held in the core, so their moment and levels are left out. Its PAW file is pslibrary's, regenerated with an added f projector that was set by agreement with VASP.", "The ground state leaves out spin–orbit coupling, which may narrow or close its gap.", "Without a U, the gap in r²SCAN+rVV10 of a compound with moments on an open d shell can be several times too narrow.", "r²SCAN+rVV10 can choose the wrong magnetic order, or give one to a crystal that really has none."], "caution": "Some of these results are doubtful; see the notes after them.", "structure": {"cell": {"a": 15.415, "c": 10.676}, "sites": [["Tb", "3a", 0, 0, 0], ["Tb", "18f", 0.0445, 0.1609, 0.3579], ["Mn", "3b", 0, 0, 0.5], ["I", "18f", 0.016, 0.5874, 0.1601], ["I", "18f", 0.0508, 0.1823, 0.8401]], "relaxed_in": "r²SCAN+rVV10", "starting_structure": "a calculated one from the Materials Project"}, "values": {"sites": {"Tb1": {"Vzz_1e21_V_per_m2": null}, "Tb2": {"Vzz_1e21_V_per_m2": null}, "Mn": {"Vzz_1e21_V_per_m2": -0.47, "asymmetry": 0.0, "isotope": "55Mn", "quadrupole_coupling_size_MHz": 3.78, "highest_NQR_line_MHz": 1.13}, "I1": {"Vzz_1e21_V_per_m2": 16.2, "asymmetry": 0.94, "Vzz_axis": "towards a neighbouring Tb", "isotope": "127I", "quadrupole_coupling_size_MHz": 269, "highest_NQR_line_MHz": 71.8}, "I2": {"Vzz_1e21_V_per_m2": 6.09, "asymmetry": 0.67, "Vzz_axis": "towards a neighbouring Tb", "isotope": "127I", "quadrupole_coupling_size_MHz": 101, "highest_NQR_line_MHz": 28.3}}}, "ground_state": {"method": "r²SCAN+rVV10", "program": "our DFT code", "energy_above_hull_meV_per_atom": 3, "magnetic_order_without_4f_moments": "antiferromagnetic"}, "notes_on_the_results": {"notes": ["In 10²¹ V/m², Vzz comes out as +1.9 (asymmetry 0.00) at Tb1 and −9.06 (asymmetry 0.47) at Tb2. That isn't given as a value, since the 4f electrons are frozen as a round shell, which leaves out their own gradient.", "By Löwdin's projections, I1's p orbital along the axis of Vzz holds 1.70 electrons, and the two across it 1.82 each on average; I2's p orbital along the axis of Vzz holds 1.72 electrons, and the two across it 1.76 each on average. These counts move charge from anions to cations, so they compare only between sites with like neighbours, and to about 0.03 electron. In our tests an imbalance of under 0.2 electron followed the gradient poorly.", "Where the asymmetry is near 1, Vzz's sign and axis say little."]}, "run_times": {"this_property": ["Our DFT code, r²SCAN+rVV10 single point with electric field gradients, 3 runs (40 atoms, 32 k-points, spin-polarised): 3.3 to 4.0 min each on 16 vCPUs (AMD EPYC), summing to 11 min.", "Our DFT code, r²SCAN+rVV10 single point (40 atoms, 32 k-points, spin-polarised): 2.8 min on 16 vCPUs (AMD EPYC).", "Together these used 3.6 vCPU-hours."]}}